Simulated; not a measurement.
{"formula": "C11H15ClN2O2", "space_group": "P2_1/m", "property": "band gap", "method": {"name": "HSE06, without phonons or spin–orbit coupling, but for the values that name the coupling", "program": "dft", "known_error": ""}, "notes": ["Coordinates of k are in the reciprocal axes of the conventional cell."], "values": {"band_gap_eV": 2.54, "gap_type": "indirect, but nearly direct", "valence_top_at": "zone-boundary point k = (0.5, 0, −0.5)", "conduction_bottom_at": "zone-boundary point k = (0, 0, 0.5)", "least_direct_gap_eV": 2.56, "least_direct_gap_at": "zone-boundary point k = (0, 0, 0.5)", "band_gap_with_spin_orbit_eV": 2.54}, "structure": {"cell": {"a": 9.146, "b": 6.487, "c": 9.386, "beta": 102.15}, "sites": [["C", "2e", 0.0553, 0.25, 0.4802], ["C", "2e", 0.0744, 0.25, 0.6359], ["C", "2e", 0.2521, 0.25, 0.885], ["C", "2e", 0.423, 0.25, 0.9203], ["C", "2e", 0.6633, 0.25, 0.6645], ["C", "2e", 0.7877, 0.25, 0.4482], ["C", "2e", 0.7992, 0.25, 0.6005], ["C", "2e", 0.9127, 0.25, 0.3898], ["C", "2e", 0.9404, 0.25, 0.6889], ["C", "4f", 0.1984, 0.0538, 0.9494], ["H", "2e", 0.2952, 0.25, 0.6701], ["H", "2e", 0.4642, 0.25, 0.0381], ["H", "2e", 0.6943, 0.25, 0.7831], ["H", "2e", 0.9049, 0.25, 0.2735], ["H", "2e", 0.9473, 0.25, 0.805], ["H", "4f", 0.0783, 0.0287, 0.9153], ["H", "4f", 0.226, 0.0639, 0.0682], ["H", "4f", 0.2555, 0.5795, 0.9155], ["H", "4f", 0.4059, 0.6146, 0.3719], ["H", "4f", 0.466, 0.1131, 0.8753], ["O", "2e", 0.1529, 0.25, 0.2737], ["O", "2e", 0.308, 0.25, 0.4826], ["N", "2e", 0.1776, 0.25, 0.4084], ["N", "2e", 0.2105, 0.25, 0.7245], ["Cl", "2e", 0.6117, 0.25, 0.3339]], "relaxed_in": "r²SCAN+rVV10", "starting_structure": "a measured one from the Crystallography Open Database"}, "ground_state": {"method": "r²SCAN+rVV10", "program": "dft", "energy_above_hull_meV_per_atom": 282, "band_gap_eV": 1.83, "magnetic_order": "none"}, "notes_on_the_results": {"notes": ["Spin–orbit coupling doesn't change the gap in r²SCAN on this structure, and so is taken not to change HSE06's.", "The remaining notes are on the crystal's structure and ground state.", "Its volume ends 8% smaller than in the measured structure from which it began. The calculation leaves out thermal and zero-point expansion."]}, "run_times": {"this_property": ["HSE06 single point with band energies (62 atoms, 18 k-points, bands at 6 k-points): 35 s on 16 vCPUs (AMD EPYC).", "r²SCAN single point, 2 runs (62 atoms): 7 s (18 k-points) and 17 s (72 k-points) on 16 vCPUs.", "r²SCAN single point with band energies, 2 runs (62 atoms, 18 k-points): 11 s (bands at 20 k-points) and 21 s (bands at 73 k-points) on 16 vCPUs (AMD EPYC).", "r²SCAN+SOC single point with band energies (62 atoms, 18 k-points, with a search for the band edges over many further k-points): 20 s on 16 vCPUs (AMD EPYC).", "Together these used 30 vCPU-minutes.", "Of these, the runs added for a study of the band edges with spin–orbit coupling (methods run: r²SCAN, r²SCAN+SOC) used 20 vCPU-minutes.", "A calculation may also rest on runs that weren't added for it."]}}